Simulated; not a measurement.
{"formula": "Cu2ZrS3", "space_group": "C2/m", "property": "lattice thermal conductivity", "of": {"temperature_K": 300}, "method": {"name": "harmonic phonons by finite displacements in r²SCAN", "program": "Our DFT code for the forces and phonopy 4.13 for the interpolation, with our own scripts for the force constants and sums", "known_error": "In our tests of r²SCAN, 11 of 136 crystals with a measured structure had an imaginary mode, and in 7 crystals whose lowest mode was at 20i to 73i cm⁻¹, VASP's lay within 9 cm⁻¹ of it."}, "notes": ["The remaining notes are on the crystal's structure and ground state.", "r²SCAN puts Cu's and Ag's filled d levels too high, so such a compound's gap is typically 0.6 to 1.1 eV too narrow, and can close."], "caution": "Some of these results are doubtful; see the notes after them.", "structure": {"cell": {"a": 18.427, "b": 3.754, "c": 6.569, "beta": 95.94}, "sites": [["Cu", "4i", 0.043, 0, 0.1742], ["Cu", "4i", 0.2959, 0, 0.5403], ["Zr", "4i", 0.3507, 0, 0.9608], ["S", "4i", 0.0841, 0, 0.8429], ["S", "4i", 0.2429, 0, 0.2193], ["S", "4i", 0.4158, 0, 0.6529]], "relaxed_in": "r²SCAN", "starting_structure": "a calculated one from the Alexandria database"}, "values": {"conductivity_W_per_m_K": null}, "ground_state": {"method": "r²SCAN", "program": "our DFT code", "energy_above_hull_meV_per_atom": 0, "magnetic_order": "none"}, "notes_on_the_results": {"notes": ["No conductivity was calculated, since the Boltzmann equation needs every phonon to be real.", "There are imaginary modes at 4 of the 6 wavevectors that were calculated. The lowest calculated mode is 37i cm⁻¹ at Γ. It has 84% of its kinetic energy on Cu, and moves the atoms mostly along b. Cu moves furthest. So the crystal would distort at 0 K, unless zero-point motion prevents it. Heat can make such a structure stable, which harmonic phonons can't show."]}, "run_times": {"this_property": ["Our DFT code, r²SCAN single point, 97 runs: from 16 s (12 atoms, 280 k-points) to 52 s (24 atoms, 140 k-points) on 16 vCPUs (AMD EPYC), summing to 62 min.", "Our DFT code, r²SCAN DFPT permittivity and Born charges with their ground state (12 atoms, 200 k-points, further k-points of its own for the field's response): 77 s on 16 vCPUs (AMD EPYC).", "phonopy, phonon spectrum and thermal properties from given force constants (12 atoms): 5 s on 4 vCPUs (AMD EPYC).", "phonopy, phonon density of states from given force constants (12 atoms): 3 s on 4 vCPUs (AMD EPYC).", "Together these used 17 vCPU-hours."]}}